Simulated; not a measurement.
{"title": "On ScF₃(100) at its sixfold site, TiCl₄ hands one Cl to one Sc atom, and leaves with one of the surface's halogen atoms", "sort": "barrier of a ligand exchange", "process": "A model of a step in thermal atomic layer etching. Materials and reagents are varied systematically, so this pair needn't be a known or workable etch.", "equation": "F* + TiCl₄ → Cl* + TiFCl₃", "notation": "A star marks what is bound to the surface. Each gas is the one written molecule, though some would condense or form dimers, as those of Al and Ga do strongly.", "surface": "ScF₃(100) at its sixfold site. The reacting atom is one of the top Sc atoms, chosen for its bonds to F. It starts with 6 F as neighbours, of which 1 F is terminal. Only paths that hand the ligand to that atom were searched.", "series": [{"series": "On fluorides and fluorinated surfaces, TiCl₄ hands one Cl to a metal atom, and leaves with one of the surface's halogen atoms", "what_changes": "the surface", "here": "ScF₃(100) at its sixfold site"}, {"series": "On ScF₃(100) at its sixfold site, a reagent hands one Cl to one Sc atom, and leaves with one of the surface's halogen atoms", "what_changes": "the reagent", "here": "TiCl₄"}, {"series": "On ScF₃(100) at its sixfold site, MCl₄ hands one Cl to one Sc atom, and leaves with one of the surface's halogen atoms", "what_changes": "the central atom M", "here": "Ti"}], "method": {"slab": "The slab was cut from the crystal, at r²SCAN+rVV10's lattice, as a stoichiometric and nonpolar one whose ending the learned potential PET-MAD chose. Both its sides were relaxed in r²SCAN+rVV10 before its lowest atoms were held. For this record DFT relaxed all but the 35 held atoms of the slab's 120 (Sc₃₀F₉₀), in a periodic cell of 12.72 by 12.72 Å at 90° (1.62 nm²) that is 27.5 Å high.", "dft": "Plane-wave PAW DFT, with a cutoff of 570 eV (around which the plane waves fade out), the Γ point alone, Gaussian smearing of 0.02 eV and a dipole correction. Each gas is one molecule in a box, at the same cutoff. Structures were converged on r²SCAN+rVV10's own forces, to 0.03 eV/Å unless a doubt says otherwise, by our optimiser, in which a learned potential only chooses the next point. Each energy is then a single point with a search for lower electronic states, magnetic ones included. The values in HSE06-D3(BJ), rev-vdW-DF2, RPBE and ωB97M-V are such single points on r²SCAN+rVV10's structures, and not those methods' own minima or saddles. RPBE has no dispersion term, so can put a state that dispersion binds, as it does a large adsorbed molecule, far too high.", "search": "Paths were searched with the potential PET-MAD (PET-MAD-S 1.6, learned from r²SCAN without spin), with D3(BJ) added. From 60 choices of reacting atoms it relaxed 224 poses with the bonds half made, tried to climb from 42 of them to saddles, and drove the bonds from 20 other starts, and found 21 paths, repeats included. The choices were of these sorts: Ti goes to a terminal F of the same Sc atom; Ti goes to a bridging F of the same Sc atom; Ti goes to a bridging F that isn't bonded to that Sc atom. 4 of the lowest paths were then tried in DFT. The record gives one that runs downhill from the gas if there is one, and otherwise the lowest, preferring those without side reactions. Each saddle has a negative curvature in DFT, and was followed down on both sides. A lower path, or another reaction altogether, may exist. Any barrier between the gas and the path's start wasn't searched for in DFT. Where a path's products lie above its saddle, it was ranked mostly by their energy in the potential. The potential also searched for deeper bound states, from about 30 starts in which the ligand had already passed.", "zero_point_terms": "They are harmonic, from the vibrations of 12 atoms at and around the reacting bonds, with all the others held.", "warnings": "The optimiser's points go through the program's interface for dynamics, which can warn of a trajectory's energy whenever the search jumps to an unrelated structure. A real change of electronic state at a given structure shows against its single point, and is then listed as a doubt."}, "known_errors": ["This sort missed our check against the temperatures at which chlorosilanes begin to exchange Cl for F on fluoride powders, which tests only an order. Over 14 cases, the path's highest point over the free reagent in r²SCAN+rVV10 put 16 of 22 like pairs (73%) in the measured order, where the mark was 75% and chance gives 50%. No other reagent or sort of surface was tested. Si(CH₃)₄, which doesn't react, lay above SiCl₄ on 5 of the 5 fluorides that have both values, where the mark was 5 of 6. No single step's measured barrier was found.", "A search with twice the effort and another seed led DFT to a highest saddle or a product over 0.1 eV lower in 8 of 28 repeated cases (by up to 1.19 eV), and to another sort of outcome in 3. On bare oxides alone, it found a lower one in 4 of 7. A finer k-mesh changed 14 cases' energies by 0.003 eV on average (0.4% of their mean size), and by at most 0.01.", "Molecules and crystals passed our check of the changes between like cases, against measured or tabulated enthalpies, which include the vibrations that these energies lack. r²SCAN+rVV10's mean errors, with their shares of the enthalpies' mean size, were 0.17 eV (5%) for 19 sublimations of halides, 0.10 eV (9%) for 13 gaseous dimers and adducts, 0.31 eV (33%) for 9 gas reactions that each exchange two to four F for Cl (half of it from InF₃ alone) and 0.33 eV (35%) for 4 reactions that form gaseous acetylacetonates. In the first two groups its values mostly lie above the enthalpies. On r²SCAN+rVV10's structures the four shares were 4, 8, 50 and 52% in HSE06-D3(BJ); 11, 10, 39 and 46% in rev-vdW-DF2; 43, 42, 41 and 53% in RPBE; 4, 5, 35 and 24% in ωB97M-V.", "Energies are electronic ones, extrapolated to no smearing, with no zero-point, thermal or entropy terms and no spin–orbit coupling. They hold for this slab and coverage, and the slab's size wasn't varied for this case."], "doubts": ["Some of these results are doubtful; see the notes after them."], "reacting_bonds": {"site_and_mechanism": "Ti goes to a terminal F of the same Sc atom", "bonds_to_form": ["Cl125–Sc30", "Ti121–F115"], "bonds_to_break": ["Ti121–Cl125"], "bonds_free_to_break_or_stay": ["F115–Sc30"]}, "outcome": "One saddle was found on the path. This path's largest rise is from the adsorbed complex to the products apart. Off this path, a larger rise is the leaving molecule's desorption (with any later settling of the surface), after the exchange, from the most strongly bound state that a separate search found.", "values": [{"quantity": "barrier", "definition": "The energy of the saddle less that of the adsorbed complex. The path itself starts 0.54 eV above the latter, and no barrier between those two was calculated.", "eV": {"r²SCAN+rVV10": 0.79, "HSE06-D3(BJ)": 0.74, "rev-vdW-DF2": 0.63, "RPBE": 0.35, "ωB97M-V": 0.79}, "agreement": "The slab's 4 methods with dispersion span 0.16 eV, or 20% of r²SCAN+rVV10's value.", "zero_point_term_to_add_eV": {"r²SCAN+rVV10": -0.01}}, {"quantity": "saddle's energy from the gas", "definition": "The energy of the saddle less that of the reactants apart. It's negative where the saddle lies below the gas's level.", "eV": {"r²SCAN+rVV10": -0.94, "HSE06-D3(BJ)": -0.87, "rev-vdW-DF2": -0.6, "RPBE": 0.4, "ωB97M-V": -0.99}, "agreement": "The slab's 4 methods with dispersion agree on the sign, and span 0.39 eV, or 41% of r²SCAN+rVV10's value. RPBE, without dispersion, has the opposite sign to r²SCAN+rVV10.", "zero_point_term_to_add_eV": {"r²SCAN+rVV10": 0.03}}, {"quantity": "reverse barrier", "definition": "The energy of the saddle less that of the path's end.", "eV": {"r²SCAN+rVV10": 0.01, "HSE06-D3(BJ)": 0.03, "rev-vdW-DF2": 0.03, "RPBE": 0.1, "ωB97M-V": 0.02}, "agreement": "The slab's 4 methods with dispersion span 0.02 eV.", "zero_point_term_to_add_eV": {"r²SCAN+rVV10": 0.0}}, {"quantity": "largest rise", "definition": "Each method's own largest rise from one state to a later one, between the reactants and the products, among the path's states that it calculated. In r²SCAN+rVV10 it's from the adsorbed complex to the products apart.", "eV": {"r²SCAN+rVV10": 1.56, "HSE06-D3(BJ)": 1.5, "rev-vdW-DF2": 1.16, "RPBE": 0.4, "ωB97M-V": 1.53}, "agreement": "The slab's 4 methods with dispersion span 0.40 eV, or 26% of r²SCAN+rVV10's value.", "zero_point_term_to_add_eV": {"r²SCAN+rVV10": -0.03}}, {"quantity": "adsorption energy", "definition": "The energy of the adsorbed complex less that of the reactants apart. It's negative where the gas binds. That state is a chemically bound adduct, with Ti121–F115 formed. Only places near the reacting sites were searched.", "eV": {"r²SCAN+rVV10": -1.74, "HSE06-D3(BJ)": -1.6, "rev-vdW-DF2": -1.23, "RPBE": 0.05, "ωB97M-V": -1.78}, "agreement": "The slab's 4 methods with dispersion agree on the sign, and span 0.55 eV, or 32% of r²SCAN+rVV10's value. RPBE, without dispersion, has the opposite sign to r²SCAN+rVV10.", "zero_point_term_to_add_eV": {"r²SCAN+rVV10": 0.04}}, {"quantity": "reaction energy", "definition": "The energy of the products apart less that of the reactants apart. It's negative where the step releases energy. The surface after was relaxed from this path's end, and may not be in its lowest form.", "eV": {"r²SCAN+rVV10": -0.17, "HSE06-D3(BJ)": -0.1, "rev-vdW-DF2": -0.07, "RPBE": 0.08, "ωB97M-V": -0.25}, "agreement": "The slab's 4 methods with dispersion agree on the sign, and span 0.18 eV, or 106% of r²SCAN+rVV10's value. RPBE, without dispersion, has the opposite sign to r²SCAN+rVV10.", "zero_point_term_to_add_eV": {"r²SCAN+rVV10": 0.01}}, {"quantity": "reaction energy before anything leaves", "definition": "The energy of the path's end less that of the reactants apart.", "eV": {"r²SCAN+rVV10": -0.95, "HSE06-D3(BJ)": -0.9, "rev-vdW-DF2": -0.63, "RPBE": 0.3, "ωB97M-V": -1.01}, "agreement": "The slab's 4 methods with dispersion agree on the sign, and span 0.38 eV, or 40% of r²SCAN+rVV10's value. RPBE, without dispersion, has the opposite sign to r²SCAN+rVV10.", "zero_point_term_to_add_eV": {"r²SCAN+rVV10": 0.03}}, {"quantity": "desorption energy of what leaves", "definition": "The energy of the products apart less that of the path's end. It includes the surface's relaxation afterwards, and no barrier to it was searched for.", "eV": {"r²SCAN+rVV10": 0.78, "HSE06-D3(BJ)": 0.79, "rev-vdW-DF2": 0.56, "RPBE": -0.22, "ωB97M-V": 0.75}, "agreement": "The slab's 4 methods with dispersion agree on the sign, and span 0.23 eV, or 29% of r²SCAN+rVV10's value. RPBE, without dispersion, has the opposite sign to r²SCAN+rVV10.", "zero_point_term_to_add_eV": {"r²SCAN+rVV10": -0.02}}, {"quantity": "energy of the deepest bound state that a separate search found", "definition": "From the reactants apart. The potential proposed it, and DFT relaxed it. The way into it wasn't calculated. In it the exchange is done, and the molecule that is to leave is still adsorbed. It has the bonds Sc21–F115 2.14, Sc23–Cl125 2.64, Sc29–Cl124 2.69, Sc30–Cl125 2.54, F111–Ti121 2.05, F114–Ti121 2.06, F115–Ti121 1.92, Ti121–Cl122 2.21, Ti121–Cl123 2.21 and Ti121–Cl124 2.40 Å.", "eV": {"r²SCAN+rVV10": -1.99, "HSE06-D3(BJ)": -1.74, "rev-vdW-DF2": -1.37, "RPBE": 0.02, "ωB97M-V": -2.11}, "agreement": "The slab's 4 methods with dispersion agree on the sign, and span 0.74 eV, or 37% of r²SCAN+rVV10's value."}, {"quantity": "rise from that state", "definition": "The energy of the leaving gas and the surface after the step, less that state's. It is the leaving molecule's desorption (with any later settling of the surface), after the exchange, from the most strongly bound state that a separate search found. It matters only if the molecule reaches that state. The other values count from the path's own states.", "eV": {"r²SCAN+rVV10": 1.82, "HSE06-D3(BJ)": 1.64, "rev-vdW-DF2": 1.3, "RPBE": 0.06, "ωB97M-V": 1.85}, "agreement": "The slab's 4 methods with dispersion span 0.55 eV, or 30% of r²SCAN+rVV10's value."}], "rate_constants": {"about": "log₁₀ of rates in s⁻¹ over one saddle at one site, by harmonic transition-state theory. Each takes its method's energies, and r²SCAN+rVV10's quantum vibrations of the atoms that the zero-point terms cover, with those under 50 cm⁻¹ raised to that. The spread is that of the methods with dispersion. It isn't the whole error, since tunnelling, other paths, anharmonic motion and the other atoms' entropy are left out. None is given where a barrier is too low for the theory, or from a molecule that the method binds by under 3kT. They haven't been checked against measurements, and aren't rates of growth or etching.", "tables": [{"of": "From the gas over the saddle. It's for a free site and an ideal gas at 1 Torr, and holds while adsorbed molecules mostly desorb again. None is given where they would mostly fill the site. The products lie above this saddle, so the whole step can be far slower.", "rates": [{"celsius": 350, "log10_per_second": {"r²SCAN+rVV10": null, "HSE06-D3(BJ)": null, "rev-vdW-DF2": 4.3, "RPBE": -3.8, "ωB97M-V": null}}]}, {"of": "From the adsorbed complex over the saddle. The molecule can desorb instead, so this doesn't rank gases by how readily they react. The products lie above this saddle, so the whole step can be far slower.", "rates": [{"celsius": 150, "log10_per_second": {"r²SCAN+rVV10": 3.8, "HSE06-D3(BJ)": 4.5, "rev-vdW-DF2": 5.8, "RPBE": null, "ωB97M-V": 3.9}, "spread_in_decades": 2.0}, {"celsius": 250, "log10_per_second": {"r²SCAN+rVV10": 5.7, "HSE06-D3(BJ)": 6.2, "rev-vdW-DF2": 7.2, "RPBE": null, "ωB97M-V": 5.7}, "spread_in_decades": 1.5}, {"celsius": 350, "log10_per_second": {"r²SCAN+rVV10": 6.9, "HSE06-D3(BJ)": 7.4, "rev-vdW-DF2": 8.2, "RPBE": null, "ωB97M-V": 6.9}, "spread_in_decades": 1.3}]}, {"of": "Backwards from the path's end over the saddle. The molecule can desorb instead, so this doesn't rank gases by how readily they react.", "rates": [{"celsius": 150, "log10_per_second": {"r²SCAN+rVV10": null, "HSE06-D3(BJ)": null, "rev-vdW-DF2": 11.7, "RPBE": null, "ωB97M-V": null}}, {"celsius": 250, "log10_per_second": {"r²SCAN+rVV10": null, "HSE06-D3(BJ)": null, "rev-vdW-DF2": 11.8, "RPBE": null, "ωB97M-V": null}}, {"celsius": 350, "log10_per_second": {"r²SCAN+rVV10": null, "HSE06-D3(BJ)": null, "rev-vdW-DF2": 11.9, "RPBE": null, "ωB97M-V": null}}]}]}, "notes": ["The potential also found a route to the products apart with no saddle, whose top it puts at -0.1 eV, so the gas may be able to leave without crossing this one.", "The bond Ti121–F115 is already made at the path's start, so the reagent is chemically bound there, and any barrier to that bond's forming is unknown."], "states": {"about": "All of these are r²SCAN+rVV10's, unless a key names another method. An atom's number is its place in the cell, and a bonded neighbour is any atom within about 1.3 times the sum of the covalent radii, which at a saddle can be a mere contact. Energies count from the surface before the step, with any arriving gas far away. An imaginary wavenumber is from DFT's curvature along a direction that the optimiser's model gave, so its size is a lower limit. A slab's gap and edges are those of the whole thin slab at its k-points, surface states and underside included, so they aren't the material's own. Where a molecule has no bound empty level, its LUMO is a state of its box. The dipole is the whole cell's, and is positive where its positive end is on top.", "in_order": [{"state": "the surface before the step", "is": "a minimum", "lengths_Å": {"F115–Sc30": 1.83}, "bonded_neighbours_Å": {"Sc30": "F115 1.83, F93 2.07, F106 2.07, F110 2.07, F92 2.07, F90 2.15", "F115": "Sc30 1.83"}, "bader_charges_e": {"Sc30": 2.25, "F115": -0.69}, "gap_eV": {"r²SCAN+rVV10": 5.96, "HSE06-D3(BJ)": 7.66}, "band_edges_from_the_vacuum_eV": {"r²SCAN+rVV10": {"highest_filled": -10.08, "lowest_empty": -4.12}, "HSE06-D3(BJ)": {"highest_filled": -11.18, "lowest_empty": -3.52}}, "dipole_e_Å": 0.01}, {"state": "the arriving gas", "is": "a molecule of TiCl₄", "lengths_Å": {"Ti121–Cl125": 2.17}, "bonded_neighbours_Å": {"Ti121": "Cl122 2.17, Cl125 2.17, Cl124 2.17, Cl123 2.17", "Cl125": "Ti121 2.17"}, "bader_charges_e": {"Ti121": 2.03, "Cl125": -0.51}, "homo_lumo_gap_eV": {"r²SCAN+rVV10": 4.07, "HSE06-D3(BJ)": 5.11}}, {"state": "the adsorbed complex", "is": "a minimum off the path, the lowest that was found with the gas whole, which may lie at another site", "energy_eV": -1.74, "lengths_Å": {"Ti121–Cl125": 2.2, "Ti121–F115": 2.06, "Ti121–F111": 2.07}, "bonded_neighbours_Å": {"F111": "Sc22 1.99, Ti121 2.07", "F115": "Sc30 1.98, Ti121 2.06", "Ti121": "F115 2.06, F111 2.07, Cl124 2.20, Cl125 2.20, Cl122 2.39, Cl123 2.39", "Cl125": "Ti121 2.20"}, "bader_charges_e": {"F111": -0.76, "F115": -0.76, "Ti121": 2.19, "Cl125": -0.47, "sum over the atoms from the gas": 0.03}, "gap_eV": {"r²SCAN+rVV10": 2.91, "HSE06-D3(BJ)": 3.99}, "dipole_e_Å": 0.17, "other_bonds_since_the_reactants": "Sc23–Cl122, Sc29–Cl123 and F111–Ti121 formed"}, {"state": "the path's start", "is": "a minimum", "energy_eV": -1.2, "lengths_Å": {"Cl125–Sc30": 3.75, "Ti121–F115": 1.94, "Ti121–Cl125": 2.45, "F115–Sc30": 2.03}, "other_bonds_since_the_reactants": "Sc23–Cl125, Sc29–Cl122 and F110–Ti121 formed"}, {"state": "the saddle", "is": "a saddle", "energy_eV": -0.94, "lengths_Å": {"Cl125–Sc30": 2.69, "Ti121–F115": 1.8, "Ti121–Cl125": 3.26, "F115–Sc30": 2.29}, "angles_deg": {"Ti121–Cl125–Sc30": 78, "F115–Sc30–Cl125": 69, "Cl125–Ti121–F115": 60, "Sc30–F115–Ti121": 133}, "imaginary_wavenumber_per_cm": 26, "bonded_neighbours_Å": {"Sc30": "F110 2.02, F93 2.03, F92 2.03, F90 2.04, F106 2.13, F115 2.29, Cl125 2.69", "F115": "Ti121 1.80, Sc30 2.29", "Ti121": "F115 1.80, Cl123 2.15, Cl124 2.15, Cl122 2.22", "Cl125": "Sc23 2.60, Sc30 2.69"}, "bader_charges_e": {"Sc30": 2.27, "F115": -0.67, "Ti121": 2.13, "Cl125": -0.72}, "gap_eV": {"r²SCAN+rVV10": 3.02, "HSE06-D3(BJ)": 4.11}, "dipole_e_Å": 0.73, "other_bonds_since_the_reactants": "Sc23–Cl125 and Sc29–Cl122 formed"}, {"state": "the path's end", "is": "a minimum", "energy_eV": -0.95, "lengths_Å": {"Cl125–Sc30": 2.64, "Ti121–F115": 1.78, "Ti121–Cl125": 3.74, "F115–Sc30": 2.39}, "bonded_neighbours_Å": {"Sc30": "F110 2.02, F92 2.03, F93 2.03, F90 2.04, F106 2.14, F115 2.39, Cl125 2.64", "F115": "Ti121 1.78, Sc30 2.39", "Ti121": "F115 1.78, Cl123 2.14, Cl124 2.15, Cl122 2.22", "Cl125": "Sc23 2.57, Sc30 2.64"}, "bader_charges_e": {"Sc30": 2.26, "F115": -0.66, "Ti121": 2.13, "Cl125": -0.71}, "gap_eV": {"r²SCAN+rVV10": 2.88, "HSE06-D3(BJ)": 3.98}, "dipole_e_Å": 0.82, "other_bonds_since_the_reactants": "Sc23–Cl125 and Sc29–Cl122 formed"}, {"state": "the surface after the step", "is": "a minimum", "lengths_Å": {"Cl125–Sc30": 2.51}, "bonded_neighbours_Å": {"Sc30": "F92 2.02, F90 2.03, F93 2.03, F110 2.03, F106 2.11, Cl125 2.51", "Cl125": "Sc30 2.51, Sc23 2.66"}, "bader_charges_e": {"Sc30": 2.25, "Cl125": -0.7}, "gap_eV": {"r²SCAN+rVV10": 4.98, "HSE06-D3(BJ)": 6.32}, "band_edges_from_the_vacuum_eV": {"r²SCAN+rVV10": {"highest_filled": -8.9, "lowest_empty": -3.91}, "HSE06-D3(BJ)": {"highest_filled": -9.6, "lowest_empty": -3.28}}, "dipole_e_Å": 0.19, "other_bonds_since_the_reactants": "Sc23–Cl125 formed"}, {"state": "the leaving gas", "is": "a molecule of TiCl₃F", "lengths_Å": {"Ti121–F115": 1.74}, "bonded_neighbours_Å": {"F115": "Ti121 1.74", "Ti121": "F115 1.74, Cl122 2.18, Cl124 2.18, Cl123 2.18"}, "bader_charges_e": {"F115": -0.59, "Ti121": 2.13}, "homo_lumo_gap_eV": {"r²SCAN+rVV10": 4.17, "HSE06-D3(BJ)": 5.21}}]}, "structures": {"about": "Positions in Å of the reacting groups and the atoms that hold them, with the vacuum along +z. The minima and saddles are r²SCAN+rVV10's. The slab is periodic in its plane, so two bonded atoms may be printed a cell apart.", "the path's start": "Sc23 -3.72 1.31 16.00; Sc29 1.24 3.81 16.05; Sc30 -0.01 -0.10 16.11; F90 0.37 -0.09 14.16; F92 -1.85 0.50 15.63; F93 -0.62 -2.00 16.19; F106 1.93 -0.68 16.31; F110 0.50 1.87 16.46; F115 -0.26 -0.01 18.12; Ti121 -0.01 1.72 18.94; Cl122 0.47 3.95 18.61; Cl123 2.14 1.19 19.07; Cl124 -0.52 1.63 21.03; Cl125 -2.35 1.90 18.25", "the saddle": "Sc23 -3.66 1.22 15.92; Sc29 1.30 3.80 15.96; Sc30 -0.17 0.02 16.14; F90 0.30 -0.28 14.18; F92 -1.87 0.50 15.16; F93 -0.71 -1.92 16.40; F106 1.84 -0.69 16.21; F110 0.60 1.88 16.06; F115 0.71 0.19 18.25; Ti121 0.77 1.52 19.47; Cl122 0.70 3.60 18.70; Cl123 2.78 1.33 20.21; Cl124 -0.53 1.28 21.16; Cl125 -2.01 0.88 17.90", "the path's end": "Sc23 -3.65 1.21 15.91; Sc29 1.33 3.80 15.94; Sc30 -0.18 0.04 16.14; F90 0.33 -0.27 14.19; F92 -1.84 0.58 15.11; F93 -0.69 -1.91 16.36; F106 1.84 -0.66 16.26; F110 0.60 1.90 16.08; F115 0.77 0.35 18.31; Ti121 1.16 1.57 19.55; Cl122 1.19 3.64 18.74; Cl123 3.12 1.10 20.27; Cl124 -0.23 1.47 21.19; Cl125 -2.07 0.69 17.87", "the deeper bound state": "Sc21 -1.28 8.87 15.96; Sc23 -3.60 1.25 15.93; Sc29 1.33 3.80 16.00; Sc30 -0.17 0.04 16.09; F90 0.41 -0.21 14.17; F92 -1.79 0.69 15.07; F93 -0.65 -1.92 16.25; F106 1.83 -0.63 16.43; F110 0.64 1.90 16.26; F111 -1.57 5.73 17.74; F114 1.47 7.19 17.73; F115 -0.88 8.13 17.92; Ti121 -0.15 6.65 18.90; Cl122 -1.60 6.13 20.47; Cl123 1.08 7.68 20.42; Cl124 0.93 4.53 18.56; Cl125 -1.91 0.58 17.85"}, "notes_on_the_results": {"doubts": ["The path's start lies 0.54 eV above the adsorbed complex. No path up to it was converged, so a higher saddle may lie there."]}, "run_times": ["search for a molecule's low forms with the learned potential OrbMol-v2, 2 runs (5 atoms): 14 to 16 s each on 8 vCPUs (AMD EPYC).", "search for the step's paths with the learned potential PET-MAD and D3(BJ) (125 atoms): 7,227 s on 16 vCPUs (AMD EPYC).", "r²SCAN+rVV10 relaxation, with the learned potential PET-MAD choosing the steps, 13 runs (120 to 125 atoms): 46 to 409 s each on 16 vCPUs (AMD EPYC, Intel Xeon).", "r²SCAN+rVV10 single point, with a search for lower electronic states, 16 runs (120 to 125 atoms): 88 to 465 s each on 16 vCPUs (AMD EPYC, AMD EPYC 9755, Intel Xeon).", "r²SCAN+rVV10 relaxation of a molecule in the DFT code, with the learned potential PET-MAD choosing the steps, 3 runs (5 atoms): 19 to 22 s each on 8 vCPUs (AMD EPYC, Intel Xeon).", "r²SCAN+rVV10 single point of a molecule in the DFT code, with a search for lower electronic states, 5 runs (5 atoms): 30 to 65 s each on 8 vCPUs (AMD EPYC, Intel Xeon).", "r²SCAN+rVV10 search for saddles and their ends in the DFT code, with the learned potential PET-MAD choosing the steps (125 atoms): 10,020 s on 16 vCPUs (Intel Xeon).", "rev-vdW-DF2 single point of a molecule in the DFT code, with a search for lower electronic states, 4 runs (5 atoms): 15 to 51 s each on 8 vCPUs (AMD EPYC, Intel Xeon).", "RPBE single point of a molecule in the DFT code, with a search for lower electronic states, 4 runs (5 atoms): 8 to 19 s each on 8 vCPUs (AMD EPYC, Intel Xeon).", "HSE06-D3(BJ) single point of a molecule in the DFT code, with a search for lower electronic states, 2 runs (5 atoms): 21 to 37 s each on 8 vCPUs (AMD EPYC, Intel Xeon).", "ωB97M-V single point of a molecule in the DFT code, with a search for lower electronic states, 2 runs (5 atoms): 53 to 146 s each on 8 vCPUs (AMD EPYC, Intel Xeon).", "rev-vdW-DF2 single point, with a search for lower electronic states, 4 runs (120 to 125 atoms): 55 to 164 s each on 16 vCPUs (AMD EPYC, Intel Xeon).", "RPBE single point, with a search for lower electronic states, 4 runs (120 to 125 atoms): 38 to 102 s each on 16 vCPUs (AMD EPYC, Intel Xeon).", "HSE06-D3(BJ) single point, with a search for lower electronic states, 2 runs (120 atoms): 437 to 710 s each on 16 vCPUs (AMD EPYC, Intel Xeon).", "ωB97M-V single point, with a search for lower electronic states, 2 runs (120 atoms): 2,180 to 4,051 s each on 16 vCPUs (Intel Xeon).", "rev-vdW-DF2 single points on 4 structures in the DFT code, with a search for lower electronic states (125 atoms): 219 s on 16 vCPUs (AMD EPYC).", "RPBE single points on 4 structures in the DFT code, with a search for lower electronic states (125 atoms): 179 s on 16 vCPUs (AMD EPYC).", "HSE06-D3(BJ) single points on 4 structures in the DFT code, with a search for lower electronic states (125 atoms): 81 s on one H100.", "ωB97M-V single points on 4 structures in the DFT code, with a search for lower electronic states (125 atoms): 234 s on one H100.", "r²SCAN+rVV10 force constants by finite differences in the DFT code, 5 runs (120 to 125 atoms): 751 to 1,352 s each on 16 vCPUs (AMD EPYC, Intel Xeon, Intel Xeon 6975P-C).", "r²SCAN+rVV10 force constants by finite differences in the DFT code, 2 runs (5 atoms): 97 to 257 s each on 8 vCPUs (AMD EPYC, Intel Xeon).", "search for bound states with the learned potential PET-MAD and D3(BJ) (125 atoms): 591 s on 16 vCPUs (AMD EPYC).", "HSE06-D3(BJ) single point, with a search for lower electronic states, 2 runs (120 to 125 atoms): 21 to 24 s each on one H100.", "ωB97M-V single point, with a search for lower electronic states (125 atoms): 44 s on one H100.", "ωB97M-V single point, with a search for lower electronic states (120 atoms): 54 s on one H200.", "search for low forms with the learned potential PET-MAD and D3(BJ) (120 atoms): 842 s on 16 vCPUs (Intel Xeon).", "r²SCAN+rVV10 relaxation of a molecule in the DFT code, with the learned potential OrbMol-v2 choosing the steps, 2 runs (5 atoms): 15 to 17 s each on 16 vCPUs (AMD EPYC).", "HSE06-D3(BJ) single point of a molecule in the DFT code, with a search for lower electronic states (5 atoms): 10 s on one H100.", "ωB97M-V single point of a molecule in the DFT code, with a search for lower electronic states, 2 runs (5 atoms): 13 to 16 s each on one H200.", "HSE06-D3(BJ) single point of a molecule in the DFT code, with a search for lower electronic states (5 atoms): 14 s on one H200."]}